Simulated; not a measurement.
{"formula": "Tl2UNpS6", "space_group": "P2_1/c", "property": "magnetic ground state among collinear orders", "method": {"name": "r²SCAN+rVV10", "program": "dft", "known_error": "On compounds of Ce, Yb and the actinides in our tests, it told rightly whether a magnet has a net moment or is an antiferromagnet in 29 of 41, and gave moments to 30 of 43 that have no magnetic order."}, "notes": ["The moments are spins alone, and a site's is that within a sphere whose radius is about 0.4 of its atom's shortest bond.", "A label such as S1 counts that element's sites, in the structure's order.", "The values with spin–orbit coupling rest on a further run, with no atom moved and the spins started along c. All the others leave it out. A small change in an actinide's spin doesn't show that the coupling matters little.", "A partly filled 5f shell has several states in r²SCAN, and a calculation can end in one that is up to 0.1 eV per atom above the lowest, with another gap and another ranking of the magnetic orders.", "The moments on neptunium are the spins alone, without the orbital moment, which opposes the spin and is usually as large or larger. The real moments on neptunium, and their order, may be quite different, or they may vanish.", "r²SCAN puts the filled 5f levels of neptunium too high and the empty ones too low, so the real gap may be much wider than r²SCAN's.", "The ground state's two gaps alone don't show whether spin–orbit coupling has inverted the bands.", "With spin–orbit coupling a gap in r²SCAN+rVV10 is usually too narrow, unless the bands are inverted, so it needn't be nearer the real one than the gap without."], "caution": "Some of these results are doubtful; see the notes after them.", "values": {"magnetic_order": "ferromagnetic", "kind_of_order_is_decided_in_this_method": true, "net_moment_μB_per_formula_unit": 3.0, "magnetisation_T": 0.13, "site_moments_μB": {"U": 0.16, "Np": 2.88, "S1": -0.05, "S2": -0.05, "S3": -0.05}, "with_spin_orbit": {"sizes_of_spin_moments_μB": {"U": 0.15, "Np": 2.7}, "net_spin_moment_μB_per_formula_unit": 2.84}, "without_it_on_the_same_k_points": {"sizes_of_spin_moments_μB": {"U": 0.15, "Np": 2.88}, "net_spin_moment_μB_per_formula_unit": 3.0}, "list_of_orders": [{"order": "parallel spins", "energy_meV_per_magnetic_atom": 0}, {"order": "spins opposed in 1/3 of the Np–Np pairs at 7.20 Å", "energy_meV_per_magnetic_atom": 3.3}, {"order": "spins opposed in 2/3 of the Np–Np pairs at 7.20 Å", "energy_meV_per_magnetic_atom": 3.7}, {"order": "spins opposed in half of the Np–Np pairs at 7.20 Å", "energy_meV_per_magnetic_atom": 4.8}]}, "structure": {"cell": {"a": 7.196, "b": 7.188, "c": 12.504, "beta": 125.19}, "sites": [["Tl", "4e", 0.2461, 0.0378, 0.7506], ["U", "2a", 0, 0, 0], ["Np", "2d", 0.5, 0, 0.5], ["S", "4e", 0.1664, 0.2128, 0.4656], ["S", "4e", 0.2514, 0.7018, 0.4653], ["S", "4e", 0.3135, 0.005, 0.2443]], "relaxed_in": "r²SCAN+rVV10", "starting_structure": "a calculated one from the Alexandria database"}, "ground_state": {"method": "r²SCAN+rVV10", "program": "dft", "energy_above_hull_meV_per_atom": 89}, "notes_on_the_results": {"notes": ["By their coarse meshes of k-points, the list's energies can be several meV off.", "The pairs that S bridges at over 140° are Np–S–U at 5.09 Å (155°) and 5.11 Å (158°).", "This is the lowest state found from nine collinear starts. The list's distances and energies, per Np, are from rougher runs with fewer k-points, on the structure relaxed from parallel spins. With the full k-points, and relaxed only where that promised a gain, the best other state of short period (spins opposed in 2/3 of the pairs at 7.20 Å) lies 3.9 meV per Np higher. An order that turns over less often, as with two layers up and two down, or unevenly, as with one spin in four, lies closer to parallel spins, at +3.5 meV per Np with the full k-points, but isn't counted as the best other state. The list leaves out the state without moments, which lies at +2048."]}}